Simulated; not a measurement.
{"formula": "CsLiPuCl5", "space_group": "C2/c", "property": "orbital make-up of the electronic states", "method": {"name": "r²SCAN+U (U = 1 eV on Pu), with Löwdin's projections of the states", "program": "dft", "known_error": "We haven't tested it with a U on an f shell, and without a U another choice of orbitals often changes a share by 10 to 60% of itself, and typically moves a centre by 0.1 eV, or by 0.3 for an early metal's d and 0.7 for a metal's p."}, "notes": ["The DFT code projects the states on free atoms' orbitals, made orthogonal by Löwdin's method, and our own script averages over energy, so counts and shares are approximate.", "A shell's centre is the mean energy of the middle 80% of its filled states, over all its element's atoms, and its marks are the means around their 10% and 90% points. Its count includes its share of the bonds, so a formally empty shell has one too.", "Energies are from the valence-band top, and states are counted down to −12 eV, or −17 for Cs 5p, Pu 6d and Cl 3p. A shell may have gaps between its marks, so its centre is a mean and needn't be a level. Weight in a distant band can pull a mark far out, and the centre too.", "The U lowers the filled states of the shell that it acts on and raises the empty ones, so these figures depend on its size.", "In reality the 5f states of Pu are much changed by spin–orbit coupling and by correlation, which are left out, so their figures are only a rough guide.", "The shares of the highest filled and the lowest empty state are means over any states that are degenerate with them. Those within 0.3 eV can differ, since a flatter band nearby can outweigh that state.", "The rest of the states lies in shells that aren't named, such as most elements' outer s, or in no orbital, as between the atoms. Most metals' empty p shells aren't projected on, so their neighbours' counts and shares take in part of that weight.", "The empty d shell of Cs isn't projected on, so the other atoms' shares take in part of that weight.", "The d shell of Pu is wide enough to take in part of the neighbours' states, so its weight in the filled states can be too high.", "These states are calculated without spin–orbit coupling, which would split Cs 5p.", "The remaining notes are on the crystal's structure and ground state.", "With spin–orbit coupling a gap in r²SCAN+U is usually too narrow, so it needn't be nearer the real one than the gap without.", "r²SCAN+U can choose the wrong magnetic order, or give one to a crystal that really has none."], "caution": "The crystal's structure or ground state is in some doubt; see the notes after the results.", "values": {"filled_shells": {"Cs 5p": {"electrons_per_atom": 6.0, "centre_eV": -7.35, "lower_mark_eV": -7.4, "upper_mark_eV": -7.2}, "Pu 6d": {"electrons_per_atom": 1.8, "centre_eV": null, "lower_mark_eV": null, "upper_mark_eV": -2.5}, "Pu 5f": {"electrons_per_atom": 5.2, "centre_eV": -0.65, "lower_mark_eV": -2.4, "upper_mark_eV": -0.1}, "Cl 3p": {"electrons_per_atom": 5.5, "centre_eV": -2.67, "lower_mark_eV": -3.7, "upper_mark_eV": -2.0}}, "shares_within_0.3_eV_of_the_valence_band_top_percent": {"Pu 5f": 94, "Cl 3p": 6, "the rest": 1}, "shares_within_0.3_eV_of_the_conduction_band_bottom_percent": {"Pu 5f": 92, "Cl 3p": 6, "the rest": 2}, "shares_of_the_highest_filled_state_percent": {"Pu 5f": 93, "Cl 3p": 6, "the rest": 1}, "shares_of_the_lowest_empty_state_percent": {"Pu 5f": 94, "Cl 3p": 4, "the rest": 2}, "other_spins_edge_below_the_valence_band_top_eV": 1.81, "other_spins_edge_above_the_conduction_band_bottom_eV": 1.67, "top_and_bottom_have_opposite_spins": false}, "structure": {"cell": {"a": 9.155, "b": 12.411, "c": 10.304, "beta": 112.5}, "sites": [["Cs", "4e", 0, 0.347, 0.25], ["Li", "4e", 0, 0.6935, 0.25], ["Pu", "4a", 0, 0, 0], ["Cl", "4e", 0, 0.075, 0.25], ["Cl", "8f", 0.0973, 0.201, 0.6044], ["Cl", "8f", 0.1981, 0.4245, 0.9159]], "relaxed_in": "r²SCAN+U (U = 1 eV on Pu)", "starting_structure": "a calculated one from the Alexandria database"}, "ground_state": {"method": "r²SCAN+U", "program": "dft", "energy_above_hull_meV_per_atom": 28, "magnetic_order": "ferromagnetic", "kind_of_order_is_decided_in_this_method": false}, "notes_on_the_results": {"notes": ["Part of Pu 6d lies far down, among the s bands, which pull its lower mark down to −15.0 eV, and can pull its centre too, which comes out at −5.79 eV, so neither is given as a value.", "The highest energy at which Cs 5p holds most of the states is −7.29 eV, and the next band begins 2.55 eV above that.", "The remaining notes are on the crystal's structure and ground state.", "The ground state's moments on plutonium are the spins alone, without the orbital moments that spin–orbit coupling brings. The real moments on plutonium, and their order, may be quite different, or they may vanish.", "The magnetic order is undecided, since the lowest states are too close to rank with confidence.", "The electrons with a U may settle in several states, and this is the lowest that a search found in this cell."]}, "run_times": {"this_property": ["r²SCAN+U single point with density of states (16 atoms, 48 k-points, 384-point k-mesh for the density of states, spin-polarised): 3.3 min on 16 vCPUs (Intel Xeon)."]}}